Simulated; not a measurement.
{"formula": "Sr2Ca3Pt2", "space_group": "C2/m", "property": "relaxed structure and formation energy", "method": {"name": "r²SCAN", "program": "our DFT code", "known_error": "On alloys and other crystals with few anions or none in our tests, it missed measured formation enthalpies by 0.05 eV per atom and volumes by 1.5% on average. Its competing phases and elements may have used any of our builds. Put on one zero, their energies agreed within 0.13 meV per atom in nine of ten, but about one magnetic run in fifty ended in another state."}, "notes": ["A learned potential took the relaxation's first steps, and DFT finished it. No distortion of lower symmetry was looked for, except any that an order of spins or orbitals brings, so the crystal may be unstable against one.", "The values with spin–orbit coupling rest on a further run, with no atom moved. All the others leave it out. In our tests on six compounds, our DFT code and VASP differed by 0.01 eV per atom on average in the coupling's effect on the formation energy.", "The hull is built from a list of measured and predicted phases of these elements, in the same method. Most of those were relaxed by a learned potential and then loosely by DFT, which in a few left the potential's cell as it was.", "In our tests the cohesive energies of 22 transition metals missed by 0.4 eV per atom on average, and a compound carries its elements' errors in proportion.", "The states at the Fermi level are averaged over about 0.1 eV.", "A label such as Ca1 counts that element's sites, in the structure's order.", "The formation energy is relative to fcc Sr (ferromagnetic in r²SCAN, unlike the real metal; the moments lower that metal by about 8 meV per Sr atom), fcc Ca and fcc Pt.", "Our list of phases has no other structure of this formula, so none was compared."], "structure": {"cell": {"a": 12.849, "b": 4.217, "c": 8.879, "beta": 114.11}, "sites": [["Sr", "4i", 0.3363, 0, 0.1934], ["Ca", "2a", 0, 0, 0], ["Ca", "4i", 0.1329, 0, 0.4292], ["Pt", "4i", 0.3314, 0, 0.7788]], "relaxed_in": "r²SCAN", "before_relaxation": {"source": "a calculated one from the Alexandria database", "space_group": "C2/m", "cell": {"a": 12.781, "b": 4.229, "c": 8.938, "beta": 114.1}, "sites": [["Sr", "4i", 0.338, 0, 0.1937], ["Ca", "2a", 0, 0, 0], ["Ca", "4i", 0.132, 0, 0.4303], ["Pt", "4i", 0.3319, 0, 0.7779]]}}, "values": {"formation_energy_eV_per_atom": -0.665, "energy_above_hull_meV_per_atom": 37, "cohesive_energy_eV_per_atom": 3.69, "band_gap_eV": 0.0, "states_at_fermi_level_per_eV_per_atom": 0.37, "unenhanced_sommerfeld_coefficient_mJ_per_K2_per_mol_of_atoms": 0.88, "density_g_per_cm3": 5.19, "volume_Å3_per_atom": 31.37, "magnetic_order": "none", "formation_energy_with_spin_orbit_eV_per_atom": -0.632, "band_gap_with_spin_orbit_eV": 0.0, "states_at_fermi_level_with_spin_orbit_per_eV_per_atom": 0.39, "dimensions_of_bonding": 3, "is_polar": false, "nearest_neighbours_Å": {"Ca–Pt": 2.96, "Sr–Pt": 3.1}, "neighbours": {"Sr": "3 Pt (2 at 3.10 and 1 at 3.66 Å, the nearest two 86° apart), 6 Ca (4 at 3.84, 1 at 3.94 and 1 at 3.96 Å) and 2 Sr at 3.86 Å", "Ca1": "4 Pt at 3.09 Å, 2 Ca at 3.48 Å and 6 Sr (4 at 3.84 and 2 at 3.94 Å)", "Ca2": "3 Pt (2 at 2.96 and 1 at 3.11 Å), 3 Ca (2 at 3.46 and 1 at 3.48 Å) and 2 Sr at 3.84 Å", "Pt": "5 Ca (2 at 2.96, 2 at 3.09 and 1 at 3.11 Å) and 3 Sr (2 at 3.10 and 1 at 3.66 Å)"}, "lowest_mixture_of_other_formulas": [{"formula": "Ca7Pt3", "space_group": "Pnma", "share_of_atoms": 0.612, "formation_energy_eV_per_atom": -0.769, "structure_is_by_analogy": true}, {"formula": "Sr3Pt", "space_group": "P6_322", "share_of_atoms": 0.286, "formation_energy_eV_per_atom": -0.571, "structure_is_from": "OQMD"}, {"formula": "Sr7Pt3", "space_group": "Pnma", "share_of_atoms": 0.102, "formation_energy_eV_per_atom": -0.664, "structure_is_from": "the Materials Project"}], "energy_above_that_mixture_meV_per_atom": 37}, "notes_on_the_results": {"notes": ["The relaxed crystal is itself among the listed phases, one from Alexandria.", "No moments survive from a start with parallel spins."]}, "run_times": {"relaxation_and_ground_state": ["The learned potential PET-MAD, first guess at the structure, which DFT may not use (7 atoms): 20 s on 4 vCPUs (AMD EPYC).", "Our DFT code, r²SCAN single point, 3 runs (7 atoms): from 10 s (144 k-points, light settings) to 18 s (144 k-points, spin-polarised, light settings) on 4 vCPUs (AMD EPYC), summing to 44 s.", "Our DFT code, r²SCAN single point (7 atoms, 432 k-points): 9 s on 16 vCPUs (AMD EPYC).", "Our DFT code, r²SCAN relaxation (7 atoms, 189 k-points, 5 steps): 11 s on 16 vCPUs (AMD EPYC).", "Our DFT code, r²SCAN single point with band energies (7 atoms, 240 k-points, bands at 264 k-points): 11 s on 16 vCPUs (AMD EPYC).", "Our DFT code, r²SCAN single point with density of states (7 atoms, 108 k-points, 864-point k-mesh for the density of states): 9 s on 16 vCPUs (AMD EPYC).", "Our DFT code, r²SCAN+SOC single point with density of states (7 atoms, 108 k-points, 864-point k-mesh for the density of states): 22 s on 16 vCPUs (AMD EPYC).", "Together these used 21 vCPU-minutes."]}}